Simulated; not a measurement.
{"film": "amorphous In–Ga–Zn oxide (In:Ga:Zn = 1:2:1)", "defect": "none", "method": "Plane-wave PAW DFT in VASP 6.6.1, with the potentials In_d, Ga_d_GW, Zn, O and H, at 450 eV, in a periodic amorphous cell of about 72 metal atoms, made self-consistent at the one k-point (¼, ¼, ¼). Each run begins with a rough one in PBEsol, which in a charged cell gives a BRMIX warning, as it starts from neutral atoms. Every run is a single point at a structure that r²SCAN relaxed in our DFT code, in a cell that a learned potential had quenched. The O K edge is the absorption of X-rays by one O's 1s electron, in the dipole approximation, as the mean of three polarisations. The cell is made self-consistent, without spin, with a whole 1s electron or half of one taken from that O and from the cell, in the meta-GGA r²SCAN or LAK. With that density held, the empty levels are found at four special k-points. A line's energy is its level, plus the cost in total energy of the whole hole in the same functional, plus one constant for each method, which puts crystalline ZnO's highest peak at 537.6 eV, the median of seven published spectra, which span 1.1 eV. Lines are Gaussians, 1 eV wide at half height, and there are no vibrations or excitations of a second electron. Everything is for 528 to 548 eV. The edge is where the cross-section first reaches 0.25 Mb, the mean energy is weighted by it, and a peak is a maximum that stands out by 3% of the highest. An initial-state shift is the depth of r²SCAN's 1s level with no hole, less the mean in the perfect cell. The O were drawn at random. In, Ga and Zn count as bonded to O within 2.65, 2.35 and 2.5 Å, and to H within 2.45, 2.2 and 2.25, and H to O within 1.3.", "film's_making": "The film is modelled by 8 cubic, periodic and stoichiometric cells of 171 atoms, with no surface and no hydrogen of their own. A learned potential cooled each from a melt, at 10 K/ps from 1,900 to 700 K, at no pressure. r²SCAN relaxed the cells to zero pressure, though a cube keeps a shear stress of about 1 GPa, and aged them: it put a vacancy (neutral, and +2) or a proton at each O, or a hydride beside each metal atom, relaxed, undid that and relaxed again, and kept any form that was over 0.04 eV lower with no O–O or metal–metal bond. A wider search can still find lower ones. A sputtered or ALD film isn't made so, and its structure may differ.", "known_errors": "At three sites in r²SCAN with a whole hole, a 3×3×3 mesh in place of the four k-points changed the cross-section by 1% on average, and moved the edge and peaks by at most 0.1 eV, though a faint peak can come or go. No larger cell was tried, and no second code has repeated a spectrum.", "lab_check": "Six measured peaks of crystalline β-Ga₂O₃, In₂O₃ and Mg(OH)₂ were compared with our nearest ones. On the scale that we had fixed beforehand, from the highest peaks of ZnO and MgO, r²SCAN's with a whole hole were 1.0 eV off on average, or 30% of the peaks' spacing, which misses our bar of 15%. That matched different peaks of MgO, so after seeing the spectra we set the scale here on ZnO alone. On it the miss is 0.5 eV (15%) with a whole hole in either functional, which is no fresh test. Half a hole does as well on the oxides, but gives no separate first peak in the hydroxide. The heights weren't checked, and we found no measured spectrum of a film like these or of a defect.", "series": "O K edges: perfect cells of amorphous In–Ga–Zn oxide (In:Ga:Zn = 1:2:1)", "cell": {"name": "cell 1", "atoms": "In18 Ga36 Zn18 O99", "side_Å": 12.86, "film's_density_g/cm³": 5.66}, "atoms": [{"O": "atom 160", "neighbours_(and_how_many_O_each_metal_has)": "Ga at 1.84 Å (5 O), Ga at 1.85 Å (4 O), Zn at 2.16 Å (5 O), Zn at 2.44 Å (5 O)", "initial-state_shift_in_r²SCAN_eV": -0.14, "cross-section_in_Mb_at_every_0.5_eV_from_528_eV": {"r²SCAN, whole hole": "0.00 0.00 0.00 0.00 0.00 0.00 0.01 0.04 0.09 0.19 0.34 0.58 0.84 1.05 1.21 1.24 1.10 0.94 0.86 0.85 0.83 0.78 0.70 0.61 0.57 0.55 0.50 0.44 0.44 0.43 0.38 0.34 0.34 0.32 0.28 0.25 0.25 0.26 0.27 0.28 0.31"}, "peaks_in_eV_(and_Mb)": {"r²SCAN, whole hole": "535.3 (1.25)", "r²SCAN, half a hole": "535.9 (1.26)", "LAK, whole hole": "535.2 (1.26)"}, "edge_eV": {"r²SCAN, whole hole": 532.74, "r²SCAN, half a hole": 532.78, "LAK, whole hole": 532.68}, "mean_energy_eV": {"r²SCAN, whole hole": 538.49, "r²SCAN, half a hole": 538.93, "LAK, whole hole": 538.46}}, {"O": "atom 170", "neighbours_(and_how_many_O_each_metal_has)": "In at 2.07 Å (6 O), In at 2.09 Å (6 O), In at 2.12 Å (5 O)", "initial-state_shift_in_r²SCAN_eV": -0.64, "cross-section_in_Mb_at_every_0.5_eV_from_528_eV": {"r²SCAN, whole hole": "0.00 0.00 0.00 0.00 0.01 0.03 0.07 0.21 0.51 0.80 0.89 0.99 0.99 0.74 0.54 0.50 0.63 0.80 0.84 0.79 0.72 0.61 0.53 0.50 0.49 0.48 0.47 0.44 0.38 0.35 0.32 0.29 0.29 0.29 0.29 0.29 0.34 0.41 0.44 0.43 0.37"}, "peaks_in_eV_(and_Mb)": {"r²SCAN, whole hole": "533.7 (1.03), 536.8 (0.84), 547.1 (0.45)", "r²SCAN, half a hole": "533.7 (1.10), 537.3 (1.02), 546.9 (0.48)", "LAK, whole hole": "533.8 (1.05), 536.7 (0.80), 547.0 (0.44)"}, "edge_eV": {"r²SCAN, whole hole": 531.59, "r²SCAN, half a hole": 531.47, "LAK, whole hole": 531.56}, "mean_energy_eV": {"r²SCAN, whole hole": 538.31, "r²SCAN, half a hole": 538.47, "LAK, whole hole": 538.28}}, {"O": "atom 156", "neighbours_(and_how_many_O_each_metal_has)": "Ga at 1.85 Å (4 O), Ga at 1.87 Å (4 O), In at 2.14 Å (5 O)", "initial-state_shift_in_r²SCAN_eV": 0.56, "cross-section_in_Mb_at_every_0.5_eV_from_528_eV": {"r²SCAN, whole hole": "0.00 0.00 0.00 0.00 0.00 0.00 0.00 0.01 0.04 0.16 0.39 0.65 0.88 0.97 1.11 1.40 1.42 1.25 1.06 0.84 0.69 0.62 0.58 0.51 0.43 0.40 0.41 0.36 0.31 0.30 0.33 0.32 0.27 0.26 0.26 0.26 0.29 0.31 0.32 0.32 0.34"}, "peaks_in_eV_(and_Mb)": {"r²SCAN, whole hole": "535.8 (1.45)", "r²SCAN, half a hole": "536.3 (1.55)", "LAK, whole hole": "535.8 (1.52)"}, "edge_eV": {"r²SCAN, whole hole": 532.73, "r²SCAN, half a hole": 532.81, "LAK, whole hole": 532.68}, "mean_energy_eV": {"r²SCAN, whole hole": 538.33, "r²SCAN, half a hole": 538.75, "LAK, whole hole": 538.27}}, {"O": "atom 104", "neighbours_(and_how_many_O_each_metal_has)": "Zn at 1.93 Å (4 O), In at 2.04 Å (5 O), In at 2.20 Å (6 O)", "initial-state_shift_in_r²SCAN_eV": -0.21, "cross-section_in_Mb_at_every_0.5_eV_from_528_eV": {"r²SCAN, whole hole": "0.00 0.00 0.00 0.00 0.02 0.08 0.22 0.46 0.62 0.72 0.86 1.00 1.00 0.80 0.66 0.59 0.52 0.52 0.54 0.54 0.54 0.56 0.55 0.50 0.47 0.49 0.52 0.54 0.50 0.44 0.40 0.39 0.41 0.41 0.37 0.33 0.30 0.29 0.30 0.34 0.37"}, "peaks_in_eV_(and_Mb)": {"r²SCAN, whole hole": "533.7 (1.03), 538.6 (0.56), 541.4 (0.54)", "r²SCAN, half a hole": "533.9 (1.15), 538.3 (0.74), 541.2 (0.66)", "LAK, whole hole": "533.6 (1.06), 538.8 (0.55)"}, "edge_eV": {"r²SCAN, whole hole": 531.06, "r²SCAN, half a hole": 530.91, "LAK, whole hole": 531.0}, "mean_energy_eV": {"r²SCAN, whole hole": 538.2, "r²SCAN, half a hole": 538.33, "LAK, whole hole": 538.11}}, {"O": "atom 86", "neighbours_(and_how_many_O_each_metal_has)": "Ga at 1.84 Å (4 O), Ga at 1.85 Å (4 O), Zn at 1.99 Å (4 O)", "initial-state_shift_in_r²SCAN_eV": 0.1, "cross-section_in_Mb_at_every_0.5_eV_from_528_eV": {"r²SCAN, whole hole": "0.00 0.00 0.00 0.00 0.00 0.00 0.00 0.02 0.05 0.13 0.25 0.48 0.85 1.20 1.21 1.04 0.99 1.09 1.14 1.02 0.97 0.94 0.83 0.66 0.45 0.35 0.32 0.32 0.36 0.35 0.32 0.32 0.36 0.39 0.39 0.36 0.32 0.32 0.33 0.33 0.32"}, "peaks_in_eV_(and_Mb)": {"r²SCAN, whole hole": "534.7 (1.25), 536.9 (1.15), 542.2 (0.36), 544.8 (0.39)", "r²SCAN, half a hole": "538.2 (1.34), 544.6 (0.49)", "LAK, whole hole": "534.7 (1.21), 536.8 (1.12), 542.2 (0.34), 544.6 (0.38)"}, "edge_eV": {"r²SCAN, whole hole": 532.98, "r²SCAN, half a hole": 533.12, "LAK, whole hole": 532.97}, "mean_energy_eV": {"r²SCAN, whole hole": 538.64, "r²SCAN, half a hole": 539.14, "LAK, whole hole": 538.61}}, {"O": "atom 81", "neighbours_(and_how_many_O_each_metal_has)": "Ga at 1.85 Å (4 O), Ga at 1.86 Å (5 O), In at 2.23 Å (6 O)", "initial-state_shift_in_r²SCAN_eV": -0.21, "cross-section_in_Mb_at_every_0.5_eV_from_528_eV": {"r²SCAN, whole hole": "0.00 0.00 0.00 0.00 0.00 0.00 0.02 0.07 0.19 0.46 0.81 0.99 0.86 0.65 0.56 0.55 0.67 0.87 0.98 1.00 0.95 0.93 0.87 0.79 0.69 0.56 0.50 0.48 0.43 0.36 0.33 0.32 0.32 0.31 0.29 0.28 0.27 0.27 0.29 0.31 0.31"}, "peaks_in_eV_(and_Mb)": {"r²SCAN, whole hole": "533.5 (0.99), 537.3 (1.01)", "r²SCAN, half a hole": "533.7 (0.94), 538.4 (1.13)", "LAK, whole hole": "533.5 (0.92), 537.3 (1.00)"}, "edge_eV": {"r²SCAN, whole hole": 532.15, "r²SCAN, half a hole": 532.21, "LAK, whole hole": 532.1}, "mean_energy_eV": {"r²SCAN, whole hole": 538.51, "r²SCAN, half a hole": 538.91, "LAK, whole hole": 538.5}}, {"O": "atom 140", "neighbours_(and_how_many_O_each_metal_has)": "Ga at 1.80 Å (4 O), Ga at 1.87 Å (4 O), Ga at 1.91 Å (5 O)", "initial-state_shift_in_r²SCAN_eV": 0.66, "cross-section_in_Mb_at_every_0.5_eV_from_528_eV": {"r²SCAN, whole hole": "0.00 0.00 0.00 0.00 0.00 0.00 0.00 0.00 0.02 0.07 0.18 0.34 0.60 0.97 1.29 1.44 1.22 1.04 1.00 0.83 0.65 0.54 0.54 0.62 0.62 0.60 0.55 0.48 0.44 0.45 0.46 0.45 0.43 0.39 0.39 0.37 0.36 0.37 0.37 0.36 0.35"}, "peaks_in_eV_(and_Mb)": {"r²SCAN, whole hole": "535.4 (1.44), 539.7 (0.63)", "r²SCAN, half a hole": "536.1 (1.33), 539.8 (0.85)", "LAK, whole hole": "535.4 (1.36), 539.6 (0.61)"}, "edge_eV": {"r²SCAN, whole hole": 533.23, "r²SCAN, half a hole": 533.45, "LAK, whole hole": 533.1}, "mean_energy_eV": {"r²SCAN, whole hole": 539.07, "r²SCAN, half a hole": 539.54, "LAK, whole hole": 539.01}}, {"O": "atom 106", "neighbours_(and_how_many_O_each_metal_has)": "Ga at 1.80 Å (4 O), In at 2.14 Å (6 O), In at 2.15 Å (5 O)", "initial-state_shift_in_r²SCAN_eV": -0.38, "cross-section_in_Mb_at_every_0.5_eV_from_528_eV": {"r²SCAN, whole hole": "0.00 0.00 0.00 0.00 0.00 0.01 0.03 0.09 0.28 0.58 0.78 0.83 0.83 0.86 0.93 0.93 0.78 0.70 0.68 0.66 0.71 0.73 0.71 0.79 0.83 0.67 0.55 0.47 0.37 0.31 0.29 0.28 0.29 0.27 0.25 0.23 0.23 0.24 0.23 0.23 0.25"}, "peaks_in_eV_(and_Mb)": {"r²SCAN, whole hole": "535.2 (0.95), 539.8 (0.84)", "r²SCAN, half a hole": "535.1 (1.05), 539.6 (1.13)", "LAK, whole hole": "535.2 (1.01), 539.8 (0.79)"}, "edge_eV": {"r²SCAN, whole hole": 531.94, "r²SCAN, half a hole": 531.89, "LAK, whole hole": 531.88}, "mean_energy_eV": {"r²SCAN, whole hole": 538.16, "r²SCAN, half a hole": 538.56, "LAK, whole hole": 538.1}}], "mean_spectrum_of_those_atoms": {"cross-section_in_Mb_at_every_0.5_eV_from_528_eV": {"r²SCAN, whole hole": "0.00 0.00 0.00 0.00 0.00 0.02 0.05 0.11 0.22 0.39 0.56 0.73 0.86 0.90 0.94 0.96 0.92 0.90 0.89 0.82 0.76 0.71 0.66 0.62 0.57 0.51 0.48 0.44 0.40 0.38 0.35 0.34 0.34 0.33 0.32 0.30 0.29 0.31 0.32 0.32 0.33", "r²SCAN, half a hole": "0.00 0.00 0.00 0.00 0.01 0.03 0.07 0.13 0.23 0.35 0.49 0.65 0.75 0.80 0.87 0.95 1.01 1.05 1.06 1.03 0.97 0.92 0.89 0.85 0.78 0.71 0.65 0.59 0.53 0.48 0.45 0.43 0.42 0.40 0.37 0.34 0.35 0.36 0.36 0.36 0.36", "LAK, whole hole": "0.00 0.00 0.00 0.00 0.00 0.02 0.05 0.12 0.24 0.40 0.57 0.74 0.86 0.90 0.94 0.96 0.92 0.88 0.84 0.77 0.71 0.67 0.63 0.59 0.54 0.49 0.45 0.42 0.39 0.37 0.35 0.34 0.34 0.33 0.31 0.29 0.29 0.30 0.32 0.32 0.32"}, "peaks_in_eV_(and_Mb)": {"r²SCAN, whole hole": "535.4 (0.96)", "r²SCAN, half a hole": "536.8 (1.06)", "LAK, whole hole": "535.4 (0.96)"}, "edge_eV": {"r²SCAN, whole hole": 532.09, "r²SCAN, half a hole": 532.11, "LAK, whole hole": 532.05}, "mean_energy_eV": {"r²SCAN, whole hole": 538.47, "r²SCAN, half a hole": 538.83, "LAK, whole hole": 538.42}}, "run_times": ["r²SCAN ground state, with core levels and field gradients, in VASP (171 atoms): 694 s on 16 vCPUs (AMD EPYC).", "r²SCAN single point with a core hole, and its absorption at that density, in VASP, 8 runs (171 atoms): 1,410 to 2,788 s each on 16 vCPUs (AMD EPYC, Intel Xeon).", "r²SCAN single point with half a core hole, and its absorption at that density, in VASP, 8 runs (171 atoms): 1,729 to 2,985 s each on 16 vCPUs (AMD EPYC, Intel Xeon).", "LAK single point with a core hole, and its absorption at that density, in VASP, 8 runs (171 atoms): 1,932 to 5,303 s each on 16 vCPUs (AMD EPYC, Intel Xeon).", "LAK ground state, with core levels and field gradients, in VASP (171 atoms): 845 s on 16 vCPUs (AMD EPYC)."]}